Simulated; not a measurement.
{"formula": "RuGe", "space_group": "P2_13", "property": "band gap's change with temperature", "method": {"name": "the non-adiabatic theory of Allen, Heine and Cardona, with r²SCAN's electrons and harmonic phonons from displaced atoms in a supercell, and a learned potential's thermal expansion", "program": "VASP 6.6.1, with our DFT code for the Born charges, the electronic permittivity and the expansion's effect on the gap; UPET 0.3.1 for the learned potentials; phonopy 4.13.0 to test the phonons; and our own scripts for the force constants, the longest polar waves, Fröhlich's estimate and the expansion", "known_error": "In our tests on tetrahedral group IV, III–V and II–VI semiconductors, 12 slopes near 300 K were typically 12% off measurement, mostly too gentle, and 15 zero-point shifts 40% off (most against the values in Miglio et al., arXiv:2011.12765), mostly too large in size, but other crystals may err far more: in LiH the method missed nearly all of the gap's measured fall from 0 to 300 K."}, "notes": ["The thermal expansion is by the quasi-harmonic approximation to first order, in the learned potential PET-OMAD, on a structure that the potential relaxed and DFT didn't. Its strains are put on the cell that is given, and DFT gives their effect on the gap.", "Such potentials' expansions are typically 10 to 20% off measurement, and sometimes far more.", "The phonons were calculated in one supercell, of 64 atoms and with one wave vector for its electrons, and interpolated to a mesh of 16×16×16, with a correction for longer polar waves.", "Each shift, and each change of the cell, is from the static crystal, whose atoms are at rest. A band edge's shift is positive upward in energy. The edges' wave vectors are the ground state's, and a real or warm crystal may order its valleys otherwise. Excitons, spin–orbit coupling and the phonons' anharmonicity are left out.", "Fröhlich's binding, αħω, is what the field of the polar phonons alone would give a carrier at its band edge, and is only for comparison. Its mass is the square of the mean of √m over directions and over the edge's bands, a polar phonon's energy from the edge.", "A band edge's k is in the reciprocal vectors of the cell that is given.", "The remaining notes are on the crystal's structure and ground state.", "In an intermetallic compound, boride, carbide or silicide of a transition metal, the gap in r²SCAN can be too wide as well as too narrow."], "caution": "Some of these results are doubtful; see the notes after them.", "structure": {"cell": {"a": 4.854}, "sites": [["Ru", "4a", 0.3727, 0.3727, 0.3727], ["Ge", "4a", 0.6639, 0.6639, 0.6639]], "relaxed_in": "r²SCAN", "starting_structure": "a calculated one from the Materials Project"}, "values": {"slope_at_300_K_meV_per_K": null, "zero_point_shift_meV": null, "shift_at_300_K_meV": null}, "measured": ["The measured band gap is 0.15 eV, at an unstated temperature, from transport properties, taken here to be of the form with space group P2_13 (Hohl et al., Journal of Alloys and Compounds, 1998).", "A measured gap includes the effects of vibrations and of spin–orbit coupling, which usually narrow it, and an optical one is lower again by the exciton's binding. Where the gap is indirect, a value that isn't said to be direct or indirect may be the lowest direct gap."], "ground_state": {"method": "r²SCAN", "program": "our DFT code", "energy_above_hull_meV_per_atom": 7, "band_gap_eV": 0.18, "magnetic_order": "none"}, "notes_on_the_results": {"notes": ["No value is given.", "In VASP's runs for the vibrations its gap is only 0.19 eV, which is under the 0.2 eV from which we trust the theory.", "The run's numbers follow all the same, and may be far off.", "At a fixed lattice, zero-point motion moves the valence edge (at a point near k = (0.21, 0, 0)) by +6 meV and the conduction edge (at a point near k = (0.25, 0.25, 0)) by −41, and so the gap by −47.", "At 300 K these are +10, −92 and −101 meV.", "For comparison, the long-range field of polar phonons alone would bind a hole by 5 meV (α = 0.17, with ⟨√m⟩² = 1.5 electron masses), and an electron by 8 meV (α = 0.26, with ⟨√m⟩² = 3.1 electron masses).", "That is Fröhlich's αħω, with ε∞ = 42.8, ε₀ = 60.1 and a mean polar phonon of 30 meV.", "The phonons' mean energy is 24 meV.", "The atoms' root mean square displacements along one axis at 0 and 300 K are, in pm: Ge 3.7 and 6.8; Ru 3.2 and 6.0.", "The expansion changes the volume by +0.26% at 0 K and +0.64% at 300 K.", "That would move the gap by −2 meV at 0 K and −4 meV at 300 K, with a slope of −0.013 meV/K.", "A second learned potential, PET-MAD, gives its own expansion, likewise of a structure that it relaxed, which moves the gap by −2 meV at 0 K and −4 meV at 300 K, with a slope of −0.011 meV/K.", "In all, the gap lies −49 meV from the static crystal's at 0 K, and −106 meV at 300 K.", "Near 300 K it changes by −0.268 meV/K: −0.256 by vibrations and −0.013 by expansion.", "With the static gap of 0.18 eV in r²SCAN, that leaves 0.08 eV at 300 K.", "None of these shifts is settled.", "Halving that mesh moves the shifts at 0 and 300 K by 2 and 1 meV, and the slope by 0.01 meV/K.", "The gap is narrower than any on which the supercell's one wave vector has been tested, so that may screen the vibrations wrongly.", "In VASP's runs for the vibrations, the gap between the wave vectors of the ground state's edges is 0.19 eV before any shift.", "The remaining notes are on the crystal's structure and ground state.", "Learned potentials relaxed some other structures of this formula and put them higher, and DFT didn't calculate them, so one may still be lower."]}, "run_times": {"this_property": ["Our DFT code, r²SCAN DFPT permittivity and Born charges with their ground state (8 atoms, 432 k-points, 432-point k-mesh for the field's response in a reduced basis): 3.0 min on 16 vCPUs (Intel Xeon).", "The learned potential PET-OMAD, relaxation, and quasi-harmonic phonons in supercells (8-atom unit cell): 43 s on 4 vCPUs (Intel Xeon).", "Our DFT code, r²SCAN single point, 7 runs (8 atoms, 432 k-points): 11 to 19 s each on 4 vCPUs, summing to 1.9 min.", "Our DFT code, r²SCAN single point with band energies, 8 runs (8 atoms, 250 k-points): from 11 s (bands at 1 k-point) to 36 s (bands at 73 k-points) on 4 vCPUs, summing to 4.0 min.", "The learned potential PET-MAD, relaxation, and quasi-harmonic phonons in supercells (8-atom unit cell): 81 s on 4 vCPUs (Intel Xeon)."]}}